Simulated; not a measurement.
{"material": "amorphous SiO₂/largely crystalline HfO₂ with an oxide layer of 50% Nb and 50% P", "family": "dipole layers between amorphous silica and largely crystalline hafnia", "design": {"dopant": "P", "codopant": "Nb", "share": 50}, "added_cations_1e14_per_cm2": {"Nb": 3.63, "P": 3.63}, "method": "Learned potentials made this structure. NEP89 quenched the two films, and PET-MAD relaxed them, and then, with every mass set to 25 u, melted the middle of the stack at 5000 K, held it at 3200 K for 4.5 ps, cooled it to 1400 K in 9 ps and then to 100 K, and relaxed it. r²SCAN at 500 eV (PAW, Γ point, dipole correction) then relaxed it for up to 12 steps, towards 0.12 eV/Å. Atoms tagged 0 stayed where the potentials put them, and those tagged 2 moved as one body. The undoped stacks' and crystalline oxides' values were calculated beforehand in the DFT code, with the same PAW files. A threshold shift is the vacuum step of a blank, which is the same stack with a layer of HfO₂, less this stack's. In trials with P alone, no chain of bonds joined the silica to the hafnia in 3 of 16 cells. The shift of such a cell is that of two separate faces with the oxide between them, and not of a bonded gate stack.", "check_against_measurements": "This method missed its check: for six elements, differences between mean shifts were 0.32 V off, where 0.25 was allowed and predicting no change gives 0.44. That supports a large change's direction, and not its size. The other quantities are unchecked. No measured shift was compared for Nb. No measured shift was compared for P.", "limits": "There is no silicon channel, gate metal or fixed charge, and the layer was put at the interface by hand. The potentials have no explicit long-range electrostatics. PET-MAD's energies favour large dipoles more than r²SCAN's do, so it probably exaggerates differences between layers. The slab's free faces can set its gap. The melt's height is fixed by an assumed volume for each oxide, which the added thickness mostly repeats.", "note": "This is one small glass. Its step scatters from glass to glass by 0.6 to 1.2 V, depending on the layer, so only the mean of many is a prediction. A state's shares are as the DFT code divides it among the atoms, and another division would give other shares.", "zero_of_the_shifts": "The blank only adds HfO₂ to HfO₂, which should shift nothing, yet its vacuum step lies 0.26 ± 0.05 V from that of the stack with no layer, for an unknown cause. So the zero of these shifts is unsure by about that much, and those from the blank were mostly more negative than the measured ones.", "threshold_shift_of_all_cells_V": {"mean": -0.368, "standard_error": 0.099, "cells": 125, "mean_from_the_stack_with_no_layer": -0.098}, "r2SCAN": {"vacuum_step_hafnia_less_silica_eV": -0.202, "slab_gap_eV": 2.782, "highest_filled_state_shares": {"O": 0.95, "Si": 0.0, "Hf": 0.05, "Nb": 0.0, "P": 0.0}, "lowest_empty_state_shares": {"O": 0.32, "Si": 0.01, "Hf": 0.01, "Nb": 0.66, "P": 0.01}, "threshold_shift_V": -0.532, "largest_force_left_eV_per_angstrom": 0.101, "dopants": {"Nb": {"effective_coordination_number": 4.63, "oxygen_bond_angstrom": 1.905, "share_of_its_oxygens_on_Si": 0.39, "share_of_its_oxygens_on_Hf": 0.22}, "P": {"effective_coordination_number": 3.96, "oxygen_bond_angstrom": 1.534, "share_of_its_oxygens_on_Si": 0.12, "share_of_its_oxygens_on_Hf": 0.56}}, "Si_O_Si_bridges": 42, "oxygens_on_one_Si": 12, "O_O_bonds": 0}, "structure_from_the_learned_potentials": {"cell_angstrom": [10.5, 10.5, 30.0], "elements": "O O Si O O O O O O O Si O O O Si Si O O Si Si O O Si Si O O Si O Si Si O Si Si Si Si Si O Si Si O Si O Si O O O O O Si O O O O O O Si O O O O O O O Si O O Si O O O O O O Hf Hf Hf O O O Hf O O O O O Hf O O O Hf Hf Hf O O O Hf O O O O O Hf O O O O O O O Hf O O O O Hf O Hf O O Hf Hf O O O Hf O O O O O Hf O Hf Hf Hf Hf O Hf O O O Hf O Hf O O Nb O O P O O Nb O P O O Nb O O P O O O O P O O O Nb O O", "tags": "1010001011010010111101101000001110001111111110101111000010000010000101112211222121112211111212222121121221212212111112122111222222211112111222211111111111111111111111111111", "positions_angstrom": [[8.186, 8.685, 9.962], [10.096, 2.97, 6.046], [0.018, 0.375, 10.868], [10.276, 7.886, 8.169], [8.275, 9.634, 7.525], [0.673, 5.413, 7.287], [7.858, 3.656, 10.35], [6.567, 9.819, 5.38], [1.237, 6.228, 9.682], [1.283, 0.854, 11.706], [7.968, 6.648, 6.395], [4.208, 3.454, 13.214], [10.433, 0.871, 7.59], [6.603, 4.826, 8.387], [7.257, 7.822, 10.997], [10.237, 1.318, 6.035], [8.507, 0.276, 18.32], [4.572, 1.618, 15.171], [5.144, 4.704, 12.749], [2.391, 5.634, 10.643], [8.426, 7.992, 5.539], [3.623, 1.622, 10.998], [9.838, 1.228, 17.905], [3.906, 7.888, 7.945], [3.513, 6.791, 10.886], [9.047, 0.356, 5.411], [1.273, 0.52, 8.421], [5.052, 3.951, 6.565], [8.095, 9.594, 5.913], [8.754, 8.41, 8.477], [5.533, 4.619, 11.145], [4.126, 8.304, 10.843], [3.189, 2.579, 9.74], [2.573, 0.771, 5.881], [4.541, 2.48, 7.016], [5.128, 10.182, 6.046], [3.358, 9.486, 11.669], [2.843, 0.519, 11.926], [9.193, 8.911, 12.993], [7.905, 8.132, 12.445], [6.791, 4.842, 10.057], [9.393, 1.771, 16.402], [0.617, 4.358, 12.546], [2.903, 4.157, 10.117], [1.717, 5.443, 12.094], [2.347, 10.496, 7.317], [9.596, 1.597, 10.314], [4.578, 6.407, 7.796], [9.388, 3.205, 10.038], [10.32, 3.914, 11.203], [7.384, 6.274, 10.56], [5.709, 8.255, 11.183], [7.896, 7.128, 7.964], [5.435, 1.147, 6.728], [3.135, 2.264, 6.22], [9.962, 4.317, 7.008], [8.87, 9.869, 14.258], [4.354, 2.448, 8.622], [2.32, 7.533, 7.706], [6.473, 6.124, 6.037], [8.878, 5.3, 6.284], [1.109, 0.936, 5.2], [4.024, 8.728, 9.302], [0.96, 6.769, 8.181], [9.624, 3.639, 8.455], [4.681, 8.892, 6.931], [5.628, 5.337, 7.188], [1.847, 1.901, 9.098], [3.78, 10.468, 5.122], [9.785, 9.801, 11.812], [2.927, 0.838, 13.514], [0.707, 10.073, 9.606], [5.782, 5.652, 22.868], [7.037, 2.15, 24.449], [0.171, 5.696, 20.742], [5.402, 2.116, 20.764], [8.505, 5.654, 23.054], [5.783, 2.151, 22.867], [5.745, 0.402, 24.824], [2.534, 0.587, 18.658], [5.743, 7.407, 24.823], [6.494, 2.954, 19.312], [6.122, 2.481, 16.896], [0.834, 5.523, 18.367], [0.49, 3.903, 24.815], [9.621, 7.403, 23.342], [6.512, 0.255, 16.17], [9.83, 3.91, 21.243], [9.713, 0.196, 21.236], [5.927, 4.341, 17.964], [4.88, 9.145, 20.421], [7.039, 9.149, 24.449], [3.9, 4.867, 18.661], [3.257, 2.154, 23.063], [5.786, 9.148, 22.866], [9.62, 3.903, 23.341], [0.491, 0.402, 24.816], [1.859, 6.96, 20.587], [8.507, 9.152, 23.055], [5.652, 9.378, 18.622], [6.518, 6.004, 18.997], [4.369, 7.406, 23.353], [9.05, 6.077, 19.38], [8.187, 7.401, 24.872], [2.932, 3.903, 24.875], [1.796, 4.346, 20.73], [5.744, 3.905, 24.824], [4.502, 1.343, 18.943], [8.184, 3.903, 24.868], [1.782, 9.152, 24.449], [1.536, 0.6, 20.458], [0.49, 7.403, 24.816], [4.404, 0.416, 21.315], [2.973, 9.26, 19.738], [3.441, 5.572, 20.599], [8.339, 6.563, 14.509], [0.722, 2.505, 20.57], [0.533, 5.647, 22.859], [2.895, 8.206, 15.131], [1.783, 5.65, 24.448], [7.039, 5.653, 24.449], [4.451, 7.29, 21.14], [0.722, 0.459, 17.726], [6.826, 0.406, 20.346], [9.62, 0.404, 23.343], [3.255, 9.155, 23.063], [2.931, 0.403, 24.878], [3.256, 5.654, 23.062], [0.53, 2.151, 22.861], [8.186, 0.401, 24.871], [4.371, 0.404, 23.354], [4.283, 5.953, 13.424], [8.518, 9.744, 20.104], [1.09, 8.954, 20.781], [2.248, 4.253, 17.628], [4.372, 3.905, 23.352], [5.038, 4.945, 16.1], [6.332, 0.663, 18.275], [4.455, 3.861, 21.206], [0.532, 9.148, 22.861], [8.503, 2.152, 23.055], [1.784, 2.152, 24.447], [2.929, 7.403, 24.876], [10.328, 7.192, 17.791], [10.281, 8.748, 19.224], [6.956, 2.038, 14.514], [2.954, 2.545, 14.32], [10.398, 6.553, 15.794], [8.215, 7.575, 17.765], [9.846, 6.504, 14.399], [7.498, 4.888, 16.771], [5.785, 7.21, 15.313], [6.761, 5.676, 15.252], [7.456, 7.951, 20.175], [2.838, 8.52, 16.689], [9.997, 7.529, 21.343], [6.525, 4.702, 13.616], [3.854, 6.469, 15.263], [3.803, 7.429, 17.176], [2.492, 5.4, 15.853], [7.751, 6.898, 19.083], [9.546, 2.081, 13.503], [9.911, 2.344, 19.058], [10.196, 5.201, 13.646], [1.414, 8.232, 17.187], [5.977, 1.594, 15.634], [10.259, 7.74, 13.531], [2.387, 2.846, 16.066], [3.202, 9.956, 17.006], [8.737, 1.22, 14.727], [2.037, 2.626, 18.814], [1.437, 3.251, 13.389]]}, "structure_after_r2SCAN": {"cell_angstrom": [10.5, 10.5, 30.0], "elements": "O O Si O O O O O O O Si O O O Si Si O O Si Si O O Si Si O O Si O Si Si O Si Si Si Si Si O Si Si O Si O Si O O O O O Si O O O O O O Si O O O O O O O Si O O Si O O O O O O Hf Hf Hf O O O Hf O O O O O Hf O O O Hf Hf Hf O O O Hf O O O O O Hf O O O O O O O Hf O O O O Hf O Hf O O Hf Hf O O O Hf O O O O O Hf O Hf Hf Hf Hf O Hf O O O Hf O Hf O O Nb O O P O O Nb O P O O Nb O O P O O O O P O O O Nb O O", "tags": "1010001011010010111101101000001110001111111110101111000010000010000101112211222121112211111212222121121221212212111112122111222222211112111222211111111111111111111111111111", "positions_angstrom": [[8.177, 8.683, 9.952], [10.096, 2.97, 6.046], [0.06, 0.325, 10.856], [10.276, 7.886, 8.169], [8.275, 9.634, 7.525], [0.673, 5.413, 7.287], [7.95, 3.642, 10.354], [6.567, 9.819, 5.38], [1.25, 6.208, 9.674], [1.339, 0.77, 11.69], [7.968, 6.648, 6.395], [4.471, 3.376, 13.106], [10.433, 0.871, 7.59], [6.603, 4.826, 8.387], [7.323, 7.772, 11.008], [10.237, 1.318, 6.035], [9.053, 0.138, 18.101], [5.017, 1.377, 14.733], [5.353, 4.64, 12.613], [2.424, 5.607, 10.613], [8.426, 7.992, 5.539], [3.643, 1.568, 10.976], [10.381, 1.101, 17.704], [3.906, 7.888, 7.945], [3.562, 6.746, 10.813], [9.047, 0.356, 5.411], [1.273, 0.52, 8.421], [5.052, 3.951, 6.565], [8.095, 9.594, 5.913], [8.754, 8.41, 8.477], [5.591, 4.573, 10.998], [4.194, 8.244, 10.829], [3.195, 2.55, 9.741], [2.573, 0.771, 5.881], [4.541, 2.48, 7.016], [5.128, 10.182, 6.046], [3.416, 9.413, 11.65], [2.894, 0.435, 11.901], [9.355, 8.78, 12.937], [8.015, 8.04, 12.441], [6.887, 4.819, 10.015], [9.908, 1.681, 16.222], [0.789, 4.231, 12.522], [2.918, 4.123, 10.099], [1.803, 5.403, 12.077], [2.347, 10.496, 7.317], [9.638, 1.544, 10.286], [4.578, 6.407, 7.796], [9.465, 3.159, 10.038], [10.469, 3.802, 11.179], [7.488, 6.238, 10.538], [5.768, 8.171, 11.196], [7.896, 7.128, 7.964], [5.435, 1.147, 6.728], [3.135, 2.264, 6.22], [9.962, 4.317, 7.008], [9.17, 9.695, 14.249], [4.354, 2.448, 8.622], [2.32, 7.533, 7.706], [6.473, 6.124, 6.037], [8.878, 5.3, 6.284], [1.109, 0.936, 5.2], [4.093, 8.711, 9.299], [0.96, 6.769, 8.181], [9.624, 3.639, 8.455], [4.681, 8.892, 6.931], [5.628, 5.337, 7.188], [1.843, 1.898, 9.096], [3.78, 10.468, 5.122], [9.83, 9.708, 11.73], [3.002, 0.717, 13.492], [0.746, 10.038, 9.579], [6.388, 5.5, 22.657], [7.642, 1.998, 24.238], [0.738, 5.562, 20.524], [5.988, 1.949, 20.555], [9.111, 5.502, 22.843], [6.388, 1.998, 22.656], [6.35, 0.249, 24.613], [3.082, 0.449, 18.476], [6.349, 7.254, 24.612], [7.076, 2.725, 19.034], [6.227, 2.33, 16.696], [1.378, 5.454, 18.21], [1.096, 3.75, 24.605], [10.227, 7.25, 23.131], [7.058, 0.252, 15.876], [10.416, 3.774, 21.031], [10.257, 0.049, 21.018], [6.439, 4.162, 17.776], [5.472, 9.015, 20.193], [7.645, 8.996, 24.238], [4.444, 4.74, 18.495], [3.863, 2.001, 22.852], [6.391, 8.995, 22.655], [10.225, 3.75, 23.13], [1.096, 0.249, 24.605], [2.442, 6.832, 20.422], [9.112, 8.999, 22.844], [6.194, 9.245, 18.352], [7.084, 5.833, 18.757], [4.975, 7.253, 23.143], [9.594, 5.941, 19.164], [8.792, 7.248, 24.661], [3.537, 3.75, 24.665], [2.374, 4.22, 20.479], [6.349, 3.752, 24.613], [5.039, 1.176, 18.787], [8.79, 3.75, 24.657], [2.387, 8.999, 24.238], [2.086, 0.441, 20.267], [1.095, 7.25, 24.605], [4.99, 0.265, 21.116], [3.549, 9.12, 19.531], [4.029, 5.439, 20.455], [8.694, 6.605, 14.583], [1.283, 2.354, 20.376], [1.138, 5.494, 22.649], [3.346, 8.118, 14.948], [2.389, 5.498, 24.237], [7.644, 5.5, 24.238], [5.051, 7.162, 20.921], [1.268, 0.344, 17.518], [7.358, 0.21, 20.102], [10.226, 0.251, 23.132], [3.86, 9.002, 22.852], [3.536, 0.251, 24.667], [3.861, 5.502, 22.851], [1.135, 1.998, 22.65], [8.792, 0.249, 24.66], [4.976, 0.251, 23.144], [4.524, 5.893, 13.257], [9.088, 9.589, 19.885], [1.673, 8.801, 20.587], [2.774, 4.139, 17.545], [4.977, 3.752, 23.141], [5.48, 4.862, 15.957], [6.854, 0.525, 18.029], [5.054, 3.705, 20.992], [1.137, 8.995, 22.65], [9.108, 1.999, 22.844], [2.389, 2.0, 24.237], [3.535, 7.25, 24.666], [10.864, 7.097, 17.59], [10.835, 8.624, 19.019], [7.396, 2.157, 14.419], [3.259, 2.429, 14.215], [10.934, 6.52, 15.566], [8.752, 7.422, 17.536], [10.163, 6.431, 14.284], [7.944, 4.584, 16.488], [6.18, 7.037, 15.057], [7.151, 5.484, 15.037], [7.976, 7.805, 19.934], [3.336, 8.459, 16.491], [10.552, 7.388, 21.12], [6.811, 4.657, 13.351], [4.268, 6.373, 15.128], [4.282, 7.358, 16.995], [2.958, 5.248, 15.754], [8.296, 6.746, 18.858], [9.84, 1.827, 13.334], [10.467, 2.206, 18.865], [10.314, 5.05, 13.592], [1.924, 8.188, 17.008], [6.342, 1.539, 15.378], [10.491, 7.591, 13.282], [2.921, 2.683, 15.991], [3.748, 9.883, 16.777], [9.059, 1.076, 14.655], [2.599, 2.467, 18.664], [1.691, 3.187, 13.362]]}, "run_times": ["melt and quench of 2 cells with the learned potential PET-MAD, 64 runs (172 atoms): 2,159 to 6,848 s each on 4 vCPUs (AMD EPYC, Intel Xeon).", "r²SCAN relaxation, 127 runs (172 atoms): 137 to 785 s each on 16 vCPUs (AMD EPYC, Intel Xeon).", "HSE06 single point, 4 runs (172 atoms): 536 to 922 s each on 16 vCPUs (AMD EPYC, Intel Xeon)."]}